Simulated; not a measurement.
{"fragment": "SiF2N(CH3)2", "formula": "SiC2H6NF2", "face": "HfSi(210)", "about": "Part of a network of reactions for the thermal atomic layer deposition of HfSi on itself. The slab was cut from the crystal at rev-vdW-DF2's lattice (a = 6.878, b = 3.778, c = 5.234 Å), and is 6.0 Å thick, with its lowest 42% of atoms held and Si outermost. In rev-vdW-DF2 it had the lowest surface energy of 39 endings of 9 low-index faces that aren't polar, each in its smallest cell, at chemical potentials midway between those of the film's equilibria with its two neighbouring solids. In rev-vdW-DF2's tests of this slab with Cl, CO and an adatom, a finer k-mesh than the energies' moved an energy of adsorption by up to 0.004 eV (0.2%), a wider cell (where the site was the same) by 0.009 eV (0.5%), and more held layers by 0.07 eV (4.1%), where the percentages are of those energies' mean size.", "method": "Plane-wave PAW DFT. rev-vdW-DF2 made the structures and vibrations, from starts that learned potentials proposed, and r²SCAN+rVV10, optB88-vdW and RPBE are single points on those structures. optB88-vdW is close kin to rev-vdW-DF2, so their agreement shows little, and RPBE has no dispersion, so it binds large fragments too weakly. A star marks what is adsorbed. Each fragment is alone in its cell on a clean face, where a film that grows is crowded and rough. Energies are electronic, with no zero-point energy unless they say so. The slab is Hf24Si24, with its lowest 20 atoms held, in a cell of 1.07 nm² by 22.5 Å, with a dipole correction. Its k-mesh is 2×2 shifted for structures and 3×3 for energies, which are extrapolated from a Gaussian smearing of 0.2 eV. Each energy had a search for lower electronic states. rev-vdW-DF2's also tested for a magnet, and the other methods have spin only where it found one. Free molecules and solids were relaxed in rev-vdW-DF2 too, in cells and meshes of their own, and each method has one cutoff for them and the slab. Atoms count as bonded within 1.22 times the sum of their covalent radii plus 0.1 Å, and hollows of different stacking aren't told apart. Wavenumbers are with the slab held still, so by the reduced mass the stretch of a bond to one of its atoms is too low, by up to about half where that atom is much the lighter.", "search": "The learned potential PET-MAD relaxed 112 starts, which were made by docking it at random sites. It then tried 96 changes to the lowest. Another learned potential relaxed 144 more starts. DFT relaxed 5 of the proposed structures.", "known_errors": ["Against 9 binding energies of H, O and small molecules on Ru, Rh and Ir, derived from measurements, the mean absolute error was 0.33 eV (29% of the mean size) in rev-vdW-DF2, 0.49 (43%) in r²SCAN+rVV10, 0.33 (29%) in optB88-vdW and 0.29 (25%) in RPBE. In rev-vdW-DF2, all of them were too strong. RPBE's error is mostly that of NH₃ and two alkanes, which it binds too weakly or not at all. In rev-vdW-DF2, 7 differences between them of over 0.2 eV (0.61 on average) were 25% off, and 100% had the right sign. So rev-vdW-DF2 missed our pass mark (0.2 eV and 25%, with differences under 50% off and 85% right in sign). Trends between faces are barely tested. No measured case had a halogen, a precursor or a large ligand, or was on Mo or a compound.", "A random 75 early fragments were searched again, about three times as hard and from another seed. In rev-vdW-DF2 that found a state over 0.1 eV lower (3% of a mean formation energy) in 6 of them, by at most 0.8 eV. The larger ones among them had had about 50 to 65 starts on PET-MAD, where later ones have 112."], "first_starts_that_became_something_else_on_PET-MAD": {"SiFN(CH3)2* + F*": 16, "SiN(CH3)2* + 2 F*": 4}, "formation_energy_eV": {"reaction": "2 CH4(g) + NH3(g) + SiH4(g) + 2 HF(g) → SiF2N(CH3)2* + 5.5 H2(g)", "rev-vdW-DF2": -2.63, "r²SCAN+rVV10": -2.6, "optB88-vdW": -2.83, "RPBE": -0.69, "range": "2.14 eV, 98% of their mean size (0.23 eV without RPBE)", "signs": "agree"}, "in_rev-vdW-DF2": {"bonded": "N to 1 Hf; Si to 2 Hf; F to 1 Hf", "bonds_to_the_slab_Å": {"N5–Hf(s)": [2.39], "Si10–Hf(s)": [2.64, 3.21], "F11–Hf(s)": [2.46]}, "own_bonds_Å": {"C1–N5": 1.49, "N5–C6": 1.49, "N5–Si10": 1.87, "Si10–F11": 1.73, "Si10–F12": 1.63}, "bader_charge_e": -0.71, "bader_charges_e": {"C1": 0.28, "N5": -1.39, "C6": 0.27, "Si10": 1.77, "F11": -0.88, "F12": -0.86}, "work_function_eV": {"clean": 4.4, "with_it": 4.28}, "d_band_centre_of_the_bonded_atoms_when_clean_eV": 1.4, "largest_move_of_a_slab_atom_Å": 0.26, "wavenumbers_cm-1": "66 85 102 126 161 178 188 197 224 242 275 302 333 401 483 533 567 786 876 1002 1078 1084 1140 1201 1387 1414 1426 1432 1446 1451 2908 2912 2973 2978 3012 3023", "poses_and_their_eV_above_it_on_the_structures_mesh": [["N to 1 Hf; Si to 2 Hf; F to 1 Hf", 0.0], ["N to 1 Hf; Si to 3 Hf; F to 1 Hf", 0.15], ["N to 1 Hf; Si to 2 Hf and 1 Si", 0.25]], "structure_Å": "C1 0.00 0.00 2.61; H2 -0.12 -1.09 2.72; H3 -0.81 0.38 1.97; H4 -0.08 0.47 3.60; N5 1.32 0.29 1.99; C6 2.36 -0.27 2.90; H7 2.19 0.07 3.94; H8 3.37 0.05 2.59; H9 2.32 -1.37 2.88; Si10 1.64 2.09 1.58; F11 0.12 2.86 1.86; F12 2.37 2.58 2.95; Hf(s) 1.78 -0.58 -0.19; Hf(s) 2.47 2.58 -0.88; Hf(s) -0.53 3.93 -0.27"}, "run_times": ["a search for a fragment's poses with the learned potential PET-MAD (60 atoms): 293 s on 16 vCPUs (AMD EPYC).", "relaxations with a learned potential, and not DFT (60 atoms): 14 s on one shared H100.", "rev-vdW-DF2 relaxation of a slab, 6 runs (48 to 60 atoms): 63 to 211 s each on 16 vCPUs (AMD EPYC, Intel Xeon).", "rev-vdW-DF2 single point on a slab, with a search for lower electronic states, 3 runs (48 to 60 atoms): 25 to 444 s each on 16 vCPUs (Intel Xeon).", "r²SCAN+rVV10 single point on a slab, with a search for lower electronic states, 2 runs (48 to 60 atoms): 90 to 327 s each on 16 vCPUs (AMD EPYC, Intel Xeon).", "optB88-vdW single point on a slab, with a search for lower electronic states, 2 runs (48 to 60 atoms): 50 to 92 s each on 16 vCPUs (AMD EPYC, Intel Xeon).", "RPBE single point on a slab, with a search for lower electronic states, 2 runs (48 to 60 atoms): 24 to 119 s each on 16 vCPUs (AMD EPYC, Intel Xeon).", "rev-vdW-DF2 force constants of an adsorbate by finite differences in the DFT code, 2 runs (60 atoms): 913 to 1,118 s each on 16 vCPUs (Intel Xeon)."]}